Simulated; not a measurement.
{"formula": "SrPd3O4", "space_group": "Pm-3n", "property": "Raman spectrum", "method": {"name": "harmonic modes at Γ, from force constants by perturbation theory in r²SCAN", "program": "The DFT code, with our own scripts for the modes and their symmetries", "known_error": "In our tests on 8 metals, half of 23 measured Raman lines were met within 2.1%, but three were 13 to 15% off."}, "notes": ["Only a few kinds of bond are examined in naming a mode's motion, so it may also stretch others.", "The lines' areas aren't calculated.", "The k-points can move a metal's low modes far: in our tests a denser mesh raised one by half in one metal, and made a large imaginary one real in another."], "caution": "Some of these results are doubtful; see the notes after them.", "values": {"lines_allowed_by_symmetry": 4, "strongest_line_cm-1": null, "strongest_line_percent_of_area": null, "strongest_line_efficiency_1e-9_per_cm_per_sr": null, "total_efficiency_1e-9_per_cm_per_sr": null, "lines": [{"frequency_cm-1": 180, "symmetry": "Eg", "kinetic_energy_and_motion": "Pd 98%"}, {"frequency_cm-1": 188, "symmetry": "T2g", "kinetic_energy_and_motion": "Pd 87%"}, {"frequency_cm-1": 499, "symmetry": "T2g", "kinetic_energy_and_motion": "O 87%; stretches Pd–O"}, {"frequency_cm-1": 530, "symmetry": "Eg", "kinetic_energy_and_motion": "O 98%; stretches Pd–O"}], "optical_modes_by_where_symmetry_allows_them": {"Raman": "2Eg + 2T2g", "infrared": "4T1u", "neither Raman nor infrared": "2A2g + A2u + Eu + 3T1g + 3T2u"}}, "structure": {"cell": {"a": 5.844}, "sites": [["Sr", "2a", 0, 0, 0], ["Pd", "6c", 0.25, 0, 0.5], ["O", "8e", 0.25, 0.25, 0.25]], "relaxed_in": "r²SCAN", "starting_structure": "a measured one from the Crystallography Open Database"}, "ground_state": {"method": "r²SCAN", "program": "dft", "energy_above_hull_meV_per_atom": 0, "magnetic_order": "none"}, "notes_on_the_results": {"notes": ["In r²SCAN the crystal has no gap, so any laser would be in resonance.", "A separate calculation of its harmonic spectrum, by frozen waves, found no imaginary mode at its own wavevectors.", "The remaining notes are on the crystal's structure and ground state.", "The ground state's bands, in r²SCAN, touch or overlap only slightly, and that functional can close a real gap."]}, "run_times": {"this_property": ["r²SCAN DFPT Γ-point phonons with their ground state (16 atoms, 500 k-points): 16 min on 16 vCPUs (AMD EPYC)."]}}